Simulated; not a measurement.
{"formula": "BaCuScTe2S", "space_group": "Cmcm", "property": "effective masses", "method": {"name": "r²SCAN+rVV10 without spin–orbit coupling or phonons, as the bare bands' conductivity masses, averaged over each edge's carriers at 300 K", "program": "The DFT code and BoltzTraP2 26.3.1"}, "notes": ["A carrier's mass is the harmonic mean over directions.", "The distance to the next band is the least at one k-point, among the states within 0.1 eV of the edge.", "Spin–orbit coupling on its heavy atoms can change the masses markedly.", "Coordinates of k are in the reciprocal axes of the conventional cell.", "The remaining notes are on the crystal's structure and ground state.", "r²SCAN+rVV10 puts Cu's and Ag's filled d levels too high, so such a compound's gap is typically 0.6 to 1.1 eV too narrow, and can close.", "With spin–orbit coupling a gap in r²SCAN+rVV10 is usually too narrow, so it needn't be nearer the real one than the gap without."], "caution": "Some of these results are doubtful; see the notes after them.", "structure": {"cell": {"a": 4.144, "b": 14.528, "c": 10.348}, "sites": [["Ba", "4c", 0, 0.2747, 0.25], ["Cu", "4c", 0, 0.5209, 0.25], ["Sc", "4a", 0, 0, 0], ["Te", "8f", 0, 0.3647, 0.5562], ["S", "4c", 0, 0.9433, 0.25]], "relaxed_in": "r²SCAN+rVV10", "starting_structure": "a calculated one from the Open Quantum Materials Database"}, "values": {"electron_mass_mₑ": 0.48, "electron_masses_by_direction_mₑ": {"along a": 0.27, "along b": 0.7, "along c": 0.86}, "electron_density_of_states_mass_mₑ": 0.52, "effective_density_of_conduction_states_at_300_K_per_cm3": 9.5e+18, "conduction_bottom_at": "zone-boundary point k = (0, 1, 0)", "distance_to_the_next_conduction_band_eV": 0.4, "hole_mass_mₑ": 0.48, "hole_masses_by_direction_mₑ": {"along a": 0.24, "along b": 0.75, "along c": 1.5}, "hole_density_of_states_mass_mₑ": 0.59, "effective_density_of_valence_states_at_300_K_per_cm3": 1.1e+19, "valence_top_at": "Γ", "distance_to_the_next_valence_band_eV": 0.1}, "ground_state": {"method": "r²SCAN+rVV10", "program": "dft", "energy_above_hull_meV_per_atom": 24, "magnetic_order": "none"}, "notes_on_the_results": {"notes": ["The gap of these bands, 0.51 eV, is well under HSE06's with spin–orbit coupling, 0.86, so a light band's mass is probably too light."], "on_the_method": {"known_error": "These bands' gap is far from HSE06's, which our tests don't cover, and a light band's mass can then be off by a factor of two or more."}}, "run_times": {"this_property": ["r²SCAN+rVV10 single point with band energies, 6 runs (12 atoms, 96 k-points): from 10 s (bands at 42 k-points) to 42 s (bands at 320 k-points) on 16 vCPUs (AMD EPYC), summing to 2.3 min.", "BoltzTraP2, band interpolation and Boltzmann transport (12 atoms, 6 bands, 561 irreducible k-points): 13 s on 4 vCPUs (AMD EPYC).", "Together these used 37 vCPU-minutes."]}}